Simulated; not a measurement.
{"material": "amorphous HfSiO₄", "defect": "As in place of Si", "method": "These results are calculated by density functional theory, in the hybrid HSE06 unless a key names another functional. The film is modelled by 6 periodic cells, with no surface, which were chosen from 8 for a low energy, a wide gap and few dangling bonds. First the learned potential PET-MAD-S 1.6 quenched them from the melt at about 70 K/ps, with springs to keep hot anions from pairing. r²SCAN then aged each by keeping whichever of over 100 local disturbances lowered it, and r²SCAN+rVV10 relaxed it to zero stress. Plain r²SCAN then relaxed its atoms once more. Each site is a random Si atom of a cell. The film only relaxes about the defect, and isn't melted or annealed with it, so an impurity that was there during growth may be bonded otherwise. Our plane-wave PAW DFT code relaxed each charge at fixed volume and spin, first in r²SCAN (500 eV) from distorted starts and from the neighbouring charges' structures, and then in HSE06 (450 eV) from the best of those, at Γ. Spin–orbit coupling and zero-point motion are left out. Charged cells have Kumagai and Oba's correction, and vertical levels that of Gake et al., both in our own code, with the film's dielectric constants from perturbation theory in r²SCAN, at Γ in one to three of its cells.", "known_error": "In our tests, mostly on vacancies, H and main-group guests in oxides and nitrides, a site's thermodynamic level in HSE06 moved by 0.05 eV in VASP at the same structures (root mean square), by 0.2 in a cell four times as large, and by 0.2 with 60% more starts, which moved a mean of six sites by 0.1. Most hardly moved, and a few by 1 eV or more. Those starts moved HSE06's vertical levels by 0.4 eV, and formation energies in both HSE06 and r²SCAN by 0.2, apart from two sites in Si₃N₄. Where we compared them, HSE06's gaps of such cells lay from about 1.5 eV under measured ones (SiO₂ and AlN) to about 1 over (Nb₂O₅), so whether a level near an edge is in a real film's gap isn't settled.", "check_against_measurements": "In HSE06, eleven vertical levels in amorphous oxides were 0.9 eV from measured absorption, photoemission and detrapping energies (root mean square), which misses our bar of 0.6, though an absorption also has the attraction that these leave out. The error in a change was 1.2 eV, against 2.1 for predicting none. HSE06's thermodynamic levels in two silicate glasses failed against redox potentials in melts: under 80% of pairs were in order, and changes were worse than predicting none. A melt compensates each charge and these cells don't, and the errors follow the defect's charge, by about 1 eV for each unit.", "definitions": "A level is the Fermi level at which two relaxed charges are equal in energy, whatever barrier lies between them. A vertical level keeps the atoms of its first charge, and has no attraction between electron and hole. Each method's edges are its own highest filled and lowest empty levels of the same cell with nothing added. They can be tail states, and they and the film's own traps can lie on the miscoordinated atoms that a fast quench leaves. U is the level at which a charge gains an electron less that at which it loses one. It is given only at sites where every carrier is on or beside the defect, and the spin on the As changes in both steps with no bond between anions made or broken, so its mean needn't be the difference of the mean levels. A carrier counts as spread if under about half of it lies in a sphere of 15 atoms' volume. So small a cell can't hold a shallow, hydrogen-like state. A state with no unpaired electron is spin-restricted. Each method has its own state of each charge, which is the lowest that it found, except that one with a spread carrier has to be 0.7 eV lower to count, and one with a carrier trapped elsewhere 0.5 eV. Charges that weren't tried can be lower, as the film itself can trap further carriers. A bond is any contact within 0.45 Å of the covalent radii's sum that no third atom bridges at over 80°. Formation energies have the Fermi level at the method's own valence edge, and exchange atoms with black As and Si. They leave out what the glass itself gained, where undoing the defect shows a gain. If the As held all the change, its formal valence would be the charge plus 4. An atom's spin or share is that in its Voronoi cell.", "charges_tried": ["+1", "0", "−1"], "site": "2 of 6", "place_angstrom": [2.23, 2.15, 0.32], "bonds_of_the_Si_that_was_there_in_r2scan": "O at 1.60, O at 1.62, O at 1.64, O at 1.65 Å", "the_host_cells_atoms_by_number_of_bonds_in_r2scan": {"Hf": {"5": 3, "6": 8, "7": 5, "8": 2}, "O": {"2": 35, "3": 32, "4": 5}, "Si": {"4": 18}}, "structure_before_relaxing_made_from_the_r2scan_host": {"lattice_angstrom": [[11.216, -0.168, -0.146], [-0.168, 11.274, -0.493], [-0.139, -0.49, 11.715]], "positions_angstrom": {"Hf1": [1.93, 1.25, 8.39], "Hf2": [2.91, 9.06, 1.54], "Hf3": [10.09, 8.39, 4.92], "Hf4": [0.16, 4.84, 1.02], "Hf5": [9.53, 5.81, 10.0], "Hf6": [2.87, 10.13, 9.76], "Hf7": [6.29, 4.38, 2.33], "Hf8": [3.73, 6.86, 9.02], "Hf9": [10.75, 9.46, 1.72], "Hf10": [5.75, 0.67, 1.84], "Hf11": [1.45, 8.65, 7.02], "Hf12": [9.83, 2.53, 3.53], "Hf13": [9.43, 9.12, 8.58], "Hf14": [6.83, 5.53, 8.17], "Hf15": [1.08, 7.36, 10.75], "Hf16": [6.08, 7.21, 0.32], "Hf17": [0.97, 0.13, 5.03], "Hf18": [6.47, 8.53, 9.3], "O19": [9.74, 5.62, 2.14], "O20": [7.27, 0.01, 6.18], "O21": [1.06, 9.47, 5.3], "O22": [1.35, 10.7, 2.19], "O23": [5.61, 6.73, 10.04], "O24": [9.31, 8.12, 2.23], "O25": [11.22, 6.27, -0.28], "O26": [7.49, 9.39, 7.6], "O27": [4.58, 8.04, 1.12], "O28": [2.6, 1.83, 1.89], "O29": [9.45, 2.21, 8.17], "O30": [4.78, 4.81, 3.42], "O31": [7.71, 4.03, 3.76], "O32": [6.89, 4.81, 6.34], "O33": [3.09, 2.79, 7.92], "O34": [0.94, 1.02, 6.74], "O35": [7.64, 3.45, 0.33], "O36": [2.51, 5.75, 4.5], "O37": [10.19, -0.3, 8.95], "O38": [7.93, 9.89, 9.94], "O39": [8.47, 1.25, 4.09], "O40": [7.17, 4.47, 9.86], "O41": [9.7, 3.88, 11.03], "O42": [3.83, 0.64, 9.33], "O43": [7.16, 6.43, 2.04], "O44": [5.62, 9.14, 5.75], "O45": [0.48, 1.97, 9.48], "O46": [6.55, 2.37, 5.43], "O47": [9.89, 2.95, 1.48], "O48": [4.76, 4.96, 8.35], "O49": [11.25, 4.01, 7.08], "O50": [0.69, 6.78, 6.68], "O51": [2.0, 0.77, -0.49], "O52": [8.05, 7.11, 8.97], "O53": [5.71, 2.35, 10.27], "O54": [11.26, 1.35, 3.76], "O55": [1.95, -0.84, 8.53], "O56": [7.51, 0.28, 1.08], "O57": [3.42, 7.96, 6.87], "O58": [9.55, 10.2, 0.39], "O59": [0.28, 7.05, 3.86], "O60": [8.51, 6.8, -0.02], "O61": [8.97, 4.82, 8.13], "O62": [2.76, 0.8, 4.42], "O63": [4.92, 6.66, 5.15], "O64": [4.0, 4.26, 5.93], "O65": [10.4, 7.92, 9.88], "O66": [4.52, 8.95, 9.31], "O67": [2.79, 6.28, 10.58], "O68": [2.41, 8.95, 11.32], "O69": [0.91, 8.43, 1.08], "O70": [9.02, 3.35, 5.86], "O71": [3.8, 10.9, 1.83], "O72": [0.2, 5.91, 9.16], "O73": [5.77, 7.29, 7.58], "O74": [6.1, 0.27, 3.76], "O75": [1.98, 8.13, 9.0], "O76": [10.45, 9.96, 3.64], "O77": [1.57, 5.7, 2.08], "O78": [9.32, 1.36, 10.7], "O79": [4.89, 0.57, -0.14], "O80": [2.42, 5.34, 7.86], "O81": [9.3, 6.49, 4.73], "O82": [10.82, 4.25, 3.93], "O83": [3.54, 2.85, -0.38], "O84": [6.97, 9.04, -0.13], "O85": [8.25, 8.99, 5.14], "O86": [5.72, 2.57, 1.97], "O87": [-0.79, 8.85, 7.06], "O88": [5.74, 5.06, 0.31], "O89": [2.63, 7.98, 3.17], "O90": [1.11, 3.29, 0.37], "Si91": [7.08, 0.92, 4.85], "Si92": [10.29, 5.73, 3.76], "Si93": [9.19, 3.06, 0.0], "Si94": [7.47, 3.69, 5.36], "Si95": [4.91, 7.8, 6.26], "Si96": [8.21, -0.95, 0.35], "Si97": [8.7, 6.79, 1.59], "Si98": [3.6, 4.21, 7.48], "Si99": [6.42, 3.61, 10.97], "Si100": [4.05, 5.35, 4.75], "Si101": [7.13, 9.71, 6.02], "Si102": [10.17, 1.27, 9.29], "Si103": [1.81, 6.64, 3.36], "Si104": [4.61, 1.87, -1.09], "Si105": [2.7, 0.56, 2.85], "Si106": [0.77, 5.55, 7.69], "Si107": [9.69, 3.58, 7.34], "As108": [2.23, 2.15, 0.32]}}, "gap_in_hse06_ev": 6.01, "gap_in_r2scan_ev": 4.84, "levels": [{"charges": "+1/0", "above_valence_edge_in_hse06_ev": 4.13, "below_conduction_edge_in_hse06_ev": 1.88, "above_valence_edge_in_r2scan_ev": 3.15}, {"charges": "0/−1", "above_valence_edge_in_hse06_ev": 2.54, "below_conduction_edge_in_hse06_ev": 3.47, "above_valence_edge_in_r2scan_ev": 1.76}, {"charges": "+1/−1", "above_valence_edge_in_hse06_ev": 3.34, "below_conduction_edge_in_hse06_ev": 2.67, "above_valence_edge_in_r2scan_ev": 2.46}], "vertical_levels": [{"from_charge": "0", "to_charge": "+1", "above_valence_edge_in_hse06_ev": 1.27, "below_conduction_edge_in_hse06_ev": 4.74}, {"from_charge": "0", "to_charge": "−1", "above_valence_edge_in_hse06_ev": 5.0, "below_conduction_edge_in_hse06_ev": 1.01}, {"from_charge": "−1", "to_charge": "0", "above_valence_edge_in_hse06_ev": 0.81, "below_conduction_edge_in_hse06_ev": 5.2}], "u_by_charge_in_hse06_ev": {"0": -1.59}, "states_in_hse06": [{"charge": "+1", "unpaired_electrons": 0, "lowest_of_the_charges_tried_at_fermi_levels": "below 3.34 eV", "formation_energy_in_r2scan_ev": 3.34, "correction_included_in_hse06_ev": 0.28, "bonds_of_the_added_As": "O at 1.64, O at 1.65, O at 1.69, O at 1.71 Å", "unpaired_electrons_tried_in_either_method": [0], "starts": {"HSE06": 1, "r²SCAN": 7}, "largest_force_ev_per_angstrom": 0.026, "relaxed_positions_of_atoms_that_moved_over_0.15_angstrom": {"O28": [2.61, 1.91, 2.06], "O51": [1.92, 0.67, -0.31]}}, {"charge": "0", "unpaired_electrons": 1, "carriers": "on or beside the defect", "formation_energy_in_r2scan_ev": 6.49, "bonds_of_the_added_As": "O at 1.71, O at 1.75, O at 1.84, O at 1.87 Å", "atoms_with_most_spin": [{"atom": "As108", "spin": 0.38}, {"atom": "O51", "spin": 0.22, "from_the_added_atom_angstrom": 1.8, "bonds": "As at 1.84, Hf at 2.11, Hf at 2.36 Å"}, {"atom": "O28", "spin": 0.19, "from_the_added_atom_angstrom": 1.9, "bonds": "Si at 1.61, As at 1.87 Å"}, {"atom": "O90", "spin": 0.12, "from_the_added_atom_angstrom": 1.7, "bonds": "As at 1.71, Hf at 1.93 Å"}], "unpaired_electrons_tried_in_either_method": [1], "starts": {"HSE06": 1, "r²SCAN": 17}, "largest_force_ev_per_angstrom": 0.025, "relaxed_positions_of_atoms_that_moved_over_0.15_angstrom": {"Hf6": [2.96, 10.04, 9.63], "O28": [2.78, 1.9, 2.02], "O45": [0.42, 2.12, 9.44], "O51": [1.92, 0.78, -1.03], "O53": [5.69, 2.29, 10.41], "O55": [2.12, -0.89, 8.37], "O90": [1.2, 3.52, 0.28], "As108": [2.02, 2.02, 0.32]}}, {"charge": "−1", "unpaired_electrons": 0, "carriers": "on or beside the defect", "lowest_of_the_charges_tried_at_fermi_levels": "above 3.34 eV", "formation_energy_in_r2scan_ev": 8.25, "correction_included_in_hse06_ev": 0.1, "bonds_of_the_added_As": "O at 1.76, O at 1.79, O at 1.83 Å", "unpaired_electrons_tried_in_either_method": [0, 2], "starts": {"HSE06": 1, "r²SCAN": 28}, "largest_force_ev_per_angstrom": 0.029, "relaxed_positions_of_atoms_that_moved_over_0.15_angstrom": {"Hf10": [5.51, 0.76, 1.95], "O27": [4.55, 7.85, 1.04], "O28": [3.59, 1.55, 2.44], "O34": [0.84, 0.95, 6.84], "O45": [0.37, 2.14, 9.34], "O51": [1.86, 0.87, -1.1], "O53": [5.71, 2.23, 10.45], "O55": [2.12, -0.89, 8.36], "O56": [7.25, 0.2, 1.06], "O58": [9.45, 10.32, 0.46], "O62": [2.84, 0.42, 4.78], "O71": [3.97, 10.45, 2.18], "O79": [4.7, 0.45, -0.11], "O86": [5.97, 2.64, 1.93], "O90": [1.14, 3.47, 0.08], "Si105": [3.01, 0.28, 3.2], "As108": [2.01, 1.97, 0.35]}}]}